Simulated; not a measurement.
{"formula": "Mg7Si4O14(OH)2", "space_group": "C2", "property": "the elastic constants, and the bulk, shear and Young's moduli, in a hybrid", "method": {"name": "small strains in a hybrid, starting from the crystal as relaxed in r²SCAN0", "program": "dft", "run_in": "r²SCAN0", "as_run": ["The DFT code strained the relaxed crystal in r²SCAN0. Its stresses are corrected for a coarse k-mesh by runs of r²SCAN."], "by_quantity": ["elastic constant C₁₁, elastic constant C₁₂, elastic constant C₁₃, elastic constant C₃₃, elastic constant C₄₄, elastic constant C₆₆: r²SCAN0; in the model cell's axes, which needn't be the real crystal's"], "in_general": "The crystal is strained slightly along each independent direction, in the hybrid that relaxed it and its own magnetic order. Each cell's atoms are relaxed on a coarse k-mesh, and r²SCAN's change of stress on a fine one corrects for that, except in a magnetic or correlated insulator, or where a strain nearly closes r²SCAN's gap. The moduli are Hill's means at 0 K. The DFT code relaxes the crystal and each strained cell's atoms, and gives the stresses. Our own scripts combine them and fit the constants.", "caveats": ["Real hydrous wadsleyite has its Mg vacancies mostly on one site, at random, with H on the O beside them. This is an ordered model of it."]}, "notes": ["The DFT code strained the relaxed crystal in r²SCAN0. Its stresses are corrected for a coarse k-mesh by runs of r²SCAN."], "values": {"bulk_modulus_in_GPa": 154, "shear_modulus_in_GPa": 102, "Young's_modulus_in_GPa": 250}, "structure": {"cell": {"a": 10.123, "b": 11.526, "c": 5.635, "beta": 126.35}, "sites": [["Mg", "2a", 0, 0, 0], ["Mg", "2a", 0, 0.2691, 0], ["Mg", "2b", 0, -0.0078, 0.5], ["Mg", "4c", 0.2214, 0.6344, 0.9799], ["Mg", "4c", 0.2285, 0.3785, -0.049], ["H", "4c", 0.0662, 0.1692, 0.4098], ["Si", "4c", 0.1369, 0.5055, 0.3819], ["Si", "4c", 0.1339, 0.7612, 0.3882], ["O", "4c", 0.0105, 0.4004, 0.2512], ["O", "4c", 0.0044, 0.8691, 0.2534], ["O", "4c", 0.0184, 0.1287, 0.7683], ["O", "4c", 0.0347, 0.6329, 0.2873], ["O", "4c", 0.2488, 0.5073, 0.2596], ["O", "4c", 0.2508, 0.5089, 0.7428], ["O", "4c", 0.2407, 0.7546, 0.2628], ["O", "4c", 0.2474, 0.7599, 0.7483]], "relaxed_in": "r²SCAN0", "starting_structure": "a guess, made by putting two H in place of one Mg in eight in wadsleyite from the Crystallography Open Database"}, "notes_on_the_results": {"notes": ["Elastic constants in GPa (atoms relaxed under strains of about 1%, x along a and y in the plane of a and b): C₁₁ = 282, C₁₂ = 71.1, C₁₃ = 94.0, C₂₂ = 319, C₂₃ = 78.5, C₃₃ = 308, C₄₄ = 98.4, C₅₅ = 101, C₆₆ = 93.2, C₁₅ = −23.4, C₂₅ = 13.1, C₃₅ = −14.3, C₄₆ = 3.0.", "A polycrystal, by Hill's mean: bulk modulus 154 GPa, shear modulus 102 GPa, Young's modulus 250 GPa, Poisson's ratio 0.23.", "Held at r²SCAN0's lattice and not its own, and with its atoms relaxed, r²SCAN gives a bulk modulus of 160 GPa and a shear modulus of 101 GPa."]}, "run_times": {"this_calculation": ["r²SCAN relaxation in a fixed cell for the elastic constants, 9 runs (29 atoms, 72 k-points, 5 steps): 18 to 39 s each on 16 vCPUs, summing to 4.1 min.", "r²SCAN0 relaxation in a fixed cell for the elastic constants, 8 runs (29 atoms, 12 k-points): from 17 s to 61 s (both of those: 3 steps) on 16 vCPUs, summing to 3.6 min.", "r²SCAN single point for the elastic constants, 10 runs (29 atoms): from 8 s (12 k-points) to 31 s (72 k-points) on 4 vCPUs (Intel Xeon), summing to 2.4 min.", "r²SCAN single point for the elastic constants, 6 runs (29 atoms, 72 k-points): 8 to 11 s each on 16 vCPUs (AMD EPYC), summing to 56 s.", "Together these used 2.5 vCPU-hours."]}}